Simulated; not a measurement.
{"formula": "InGaS3", "space_group": "Cmc2_1", "property": "point defect", "of": {"defect": "In on Ga's site"}, "method": {"name": "r²SCAN+rVV10 supercell at one k-point, searched from several starting structures in PBEsol, corrected for its size, and set against HSE06's band edges", "program": "VASP 6.6.1, with our DFT code for the band edges and the permittivity, and pydefect 0.10.1 for the correction", "known_error": "This sort of defect wasn't checked systematically, but donors' levels deeper than 0.1 eV were 0.4 eV from measured ones on average, and anion vacancies' 0.6 eV, and localised holes were up to 0.8 eV too deep; formation energies were 0.5 eV off for Schottky and Frenkel pairs, nearly all in halides, and a like calculation of neutral oxygen vacancies was 0.8 eV off."}, "notes": ["Charges from +4 to −2 were calculated, in a supercell of 50 atoms whose images lie 9.7 Å apart. There, at one mean-value k-point, away from Γ, VASP relaxed 23 defect structures with PBEsol, and then, with r²SCAN+rVV10, the best at each charge that the defect held. A relaxation stops, often at its first step in the second functional, once it is predicted to gain under 4 meV more in the first or 8 meV in the second, and that gain is counted. One that runs out of steps may have up to 50 meV left. The size correction (after Kumagai and Oba) uses a static permittivity of 6.7 to 12.6 by axis.", "The remaining notes are on the crystal's structure and ground state.", "The gap in r²SCAN+rVV10 is typically 20 to 30% too narrow, by our tests."], "caution": "Some of these results are doubtful; see the notes after them.", "structure": {"cell": {"a": 3.763, "b": 19.235, "c": 6.157}, "sites": [["In", "4a", 0, 0.1667, 0], ["Ga", "4a", 0, 0.3856, 0.0555], ["S", "4a", 0, 0.0646, 0.7064], ["S", "4a", 0, 0.2797, 0.2402], ["S", "4a", 0, 0.3969, 0.6948]], "relaxed_in": "r²SCAN+rVV10", "starting_structure": "a calculated one from the Materials Project"}, "values": {"host_band_gap_eV": 2.77, "stable_charges": [1, 0], "transition_levels": [{"charges": "+1/0", "above_valence_band_eV": 0.1, "below_conduction_band_eV": 2.67}], "formation_energy_with_fermi_level_at_valence_band_top_eV": {"+2": 0.05, "+1": 0.04, "0": 0.15, "-1": 3.39}, "formation_energy_with_fermi_level_in_mid_gap_eV": 0.15, "growth_for_these_energies": {"favours_the_defect": "most", "chemical_potentials_from_elements_at_0_K_eV": {"In": -0.38, "Ga": -0.53}, "in_equilibrium_with": ["solid In₂S₃ from the Materials Project"]}, "opposite_growth": {"chemical_potentials_from_elements_at_0_K_eV": {"In": -1.98, "Ga": -2.04}, "in_equilibrium_with": ["solid Ga₂S₃ from the Materials Project"], "adds_to_formation_energy_eV": 0.09}, "unpaired_electrons": {"+1": 1, "0": 0}}, "ground_state": {"method": "r²SCAN+rVV10", "program": "our DFT code", "energy_above_hull_meV_per_atom": 0, "magnetic_order": "none"}, "notes_on_the_results": {"notes": ["Aligned by the mean electrostatic potential, HSE06's valence-band top lies 0.38 eV below r²SCAN+rVV10's, and its conduction-band bottom 0.14 eV above r²SCAN+rVV10's, whose gap is 2.26 eV with the supercell's settings. Unless it is said below, a deep level stays put while those edges move, so its depth changes by that edge's shift.", "At the level (+1/0) the hole is localised on a single S (one with 1 Ga and 2 In neighbours), though it is at the point of spreading. Its energy is taken from the orbital that it empties, in the distorted cell with that orbital filled, since r²SCAN would spread it out, and moves with the valence-band top from r²SCAN to HSE06. In our tests holes that spread this far over their neighbours came out 0.2 to 0.3 eV too deep in a cell of the usual size. No negative state was found to be stable in the gap (though the crossing (0/−1) lies only 0.47 eV inside the conduction band).", "At a charge of 0, it has 4 S at 2.40 to 2.53 Å, where Ga had 4 S at 2.23 to 2.33 Å. At a charge of +1 the defect has the localised hole. 46% of its orbital is on one S, with 25% in all on three more S nearby. The first S's bond to Ga, of 2.29 Å, lengthens by 0.03 Å, and its 2 bonds to In, of 2.48 to 2.67 Å, lengthen by between 0.03 and 0.24 Å.", "At a charge of +2 it or the atoms near it can rearrange, but the best such structure that was found misses being stable by 0.00 eV where it comes nearest: it has 4 S at 2.45 to 2.65 Å, where Ga had 4 S at 2.23 to 2.33 Å (of which 1 S is now 3.23 Å away), and lies 1.3 Å off the site, and one S atom has moved 1.0 Å off its site, and two S have formed a bond of 2.08 Å.", "These further numbers aren't settled. The distortion that traps the hole costs 0.35 eV, so that its light would peak at 2.32 eV.", "With the Fermi level at the valence-band top, the formation energy is 6.85 eV at a charge of −2. By these runs that charge is never stable, and in a larger cell the defect may not keep it.", "At a charge of −1, where it isn't stable, the last carriers may be the band's own, which only so small a cell holds near the defect. At a charge of +1 the hole is no deeper than so loose a carrier can come out too deep, so it may not be localised at all. The level (+1/0) lies so near the valence-band top that the charge +1 may not be stable. An electron that might trap itself beside it wasn't sought. Only the nearest neighbours are listed, so longer bonds may be left out. HSE06 often makes so wide a gap too narrow, by a few tenths of an eV or, in the widest, by over 2 eV, so levels may lie further from one edge or both than is given, and one just inside the true gap may be missed. The edges' error also passes into the formation energies of charged states, and of those with a shallow or localised carrier."]}, "run_times": {"this_property": ["Our DFT code, r²SCAN single point, 2 runs (10 atoms): 9 s (40 k-points) and 22 s (200 k-points) on 4 vCPUs (AMD EPYC).", "Our DFT code, r²SCAN single point with band energies, 3 runs (10 atoms): from 12 s (40 k-points, bands at 14 k-points) to 25 s (40 k-points, bands at 63 k-points) on 4 vCPUs (AMD EPYC), summing to 50 s.", "Our DFT code, HSE06 single point with band energies (10 atoms, 48 k-points, bands at 4 k-points): 66 s on 16 vCPUs (AMD EPYC).", "Our DFT code, r²SCAN DFPT Γ-point phonons, permittivity and Born charges with their ground state (10 atoms, 60 k-points, further k-points of its own for the field's response): 38 s on 16 vCPUs (AMD EPYC).", "pydefect, finite-size charge corrections, 31 runs: 2 to 5 s each on 4 vCPUs, summing to 79 s.", "Its runs, timed or not, include those on the perfect crystal, and any on an element, but not those behind its hull of competing phases."]}}